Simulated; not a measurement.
{"formula": "Sr2Pd3PtZn4", "space_group": "P-4m2", "property": "optical response and colour of a metal", "method": {"name": "r²SCAN", "program": "dft", "known_error": "In our tests on 21 metals, its reflectance near 633 nm missed the measured one by 4 percentage points in the median, but by 19 to 28 in copper, TiN and AuAl₂, and in an earlier test by 38 in VN."}, "notes": ["The spectrum is that of independent particles, without local fields or spin–orbit coupling. The free electrons' damping isn't calculated, but taken as 0.1 eV. The transitions between bands are smeared by 0.1 eV, and their lifetimes, which would smooth peaks and dips, are left out.", "A reflectance is a flat surface's at normal incidence, and the colour is that of its mirror reflection in daylight. They and ε are means over polarisations. The film is free-standing and has that mean ε, and the sunlight is AM1.5G. The sphere is far smaller than the wavelength, and a value for a range is a mean over photon energy.", "The lowest plasmon is taken as the first energy at which ε₁ rises through zero with an ε₂ under 2, or under 5 if that zero is sharp. The strongest peak of energy loss can lie far higher. Over 8 eV ε₁ often grazes zero, so the plasmon can be many eV wide, and another zero could have counted. Its energy hasn't been tested against measurement."], "structure": {"cell": {"a": 4.361, "c": 10.301}, "sites": [["Sr", "2g", 0, 0.5, 0.2421], ["Pd", "1a", 0, 0, 0], ["Pd", "2g", 0, 0.5, 0.6258], ["Pt", "1b", 0.5, 0.5, 0], ["Zn", "1c", 0.5, 0.5, 0.5], ["Zn", "1d", 0, 0, 0.5], ["Zn", "2g", 0, 0.5, 0.8725]], "relaxed_in": "r²SCAN", "starting_structure": "a calculated one from the Alexandria database"}, "values": {"unscreened_plasma_energy_of_free_electrons_eV": 3.56, "least_unscreened_plasma_energy_over_polarisations_eV": 2.16, "polarisation_of_plasmon_and_onset": "across c", "lowest_plasmon_eV": 10.52, "interband_onset_eV": null, "reflectance_percent": {"450 nm": 51, "550 nm": 66, "633 nm": 70, "650 nm": 69}, "permittivity_at_633_nm": {"ε1": -13, "ε2": 15}, "interband_ε2": {"0.5 eV": 83, "0.75 eV": 65, "1 eV": 48, "1.25 eV": 34, "1.5 eV": 25, "2 eV": 13, "3 eV": 7.6, "5 eV": 3.6}, "plasmonic_quality_−ε1/ε2_at_633_nm": 0.87, "colour_CIELAB": {"L*": 85, "a*": -2, "b*": 12, "C*": 12}, "sunlight_absorbed_by_an_opaque_piece_percent": 33, "daylight_through_a_10_nm_film_percent": 35, "width_of_hyperbolic_range_eV": 0.0, "absorption_of_a_small_sphere_in_water_um2_per_um3": {"400 to 700 nm": 27, "700 to 1350 nm": 4.2}, "mean_interband_ε2_from_800_to_2500_nm": 48}, "ground_state": {"method": "r²SCAN", "program": "dft", "energy_above_hull_meV_per_atom": 34, "magnetic_order": "none"}, "notes_on_the_results": {"notes": ["The free electrons' plasma energy is 3.56 eV (4.1 across c and 2.2 along c). The plasmon is given for light polarised across c, where the crystal conducts best. That polarisation's ε₁ first rises through zero at 6.22 eV, but with an ε₂ of 2.3 that is too damped to count as a plasmon. With such a loss a zero counts only if its width is under a fifth of its energy, and this one's width is 4.61 eV. The lowest zero that is sharp, or has little loss, is the plasmon at 10.52 eV.", "For light polarised across c, the ε₂ of the transitions between bands is already over 1 at 0.3 eV, the lowest energy that is looked at, so no onset is given. A clear window, in which it stays under 1 just above the plasmon, is looked for only where the plasmon lies under 5 eV.", "At 633 nm, depending on the polarisation, it reflects 69% across c and 71% along c, a contrast of 2 points.", "The absorption of a small sphere of it in water has no strong, clear peak between 0.5 and 5 eV, but rises to 113 μm² per μm³ by 5 eV. The sphere's plasmon needs ε₁ near −3.5 and a small ε₂.", "From 0.3 eV, the lowest energy that is looked at, to 1.04 eV, ε₁ is negative for one polarisation and positive for another, and that is the widest of several such stretches. But to count as hyperbolic it has to be larger in size than ε₂ in both, and no such range is 0.05 eV wide. Within that stretch it comes nearest at 0.77 eV, where ε is −36 + 68i across c and 35 + 66i along c."]}, "run_times": {"this_property": ["r²SCAN single point with independent-particle optics (10 atoms, 294 k-points, 147-point k-mesh for the optics, 159 bands, k·p interpolation between the k-points): 1.8 min on 4 vCPUs (AMD EPYC)."]}}